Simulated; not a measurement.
{"material": "amorphous Zr₄₅Si₂₉Ti₂₀Mo₆", "nominal_atomic_percent": {"Mo": 6.0, "Si": 29.0, "Ti": 20.0, "Zr": 45.0}, "how_its_cells_were_made": "The learned potential PET-MAD-S 1.6 cooled 6 melts of about 100 atoms (starting temperature 2400 to 2600 K) at 27 to 28 K/ps, with its pressure corrected to DFT's, to 45% of their starting temperature, and then to 300 K in a few ps. VASP, in r²SCAN at one k-point, without spin, then relaxed each glass's atoms and volume at 0 K. So fast a quench leaves more disorder than a real glass has, and the composition may really crystallise or unmix.", "cell": "Number 3 of 6. One cell's values scatter about the glass's.", "atoms_in_the_cell": {"Mo": 6, "Si": 29, "Ti": 20, "Zr": 45}, "structure": {"method": "A learned potential's quench, relaxed in r²SCAN by VASP.", "cubic_cell_side_angstrom": 12.313, "positions_angstrom": {"Mo": [[11.3, 5.6, 2.04], [3.83, 12.13, 1.27], [5.86, 2.64, 4.82], [4.41, 9.08, 1.16], [0.38, 3.02, 3.39], [6.49, 11.48, 0.43]], "Si": [[10.95, 0.46, 1.49], [12.25, 6.69, 7.13], [1.46, 1.24, 5.14], [4.25, 7.69, 3.16], [1.51, 4.98, 2.27], [10.53, 3.66, 4.7], [0.76, 11.28, 4.48], [2.53, 4.19, 11.69], [9.9, 0.42, 6.86], [1.99, 10.2, 0.92], [8.58, 5.38, 1.41], [2.08, 9.86, 7.4], [8.03, 1.78, 3.61], [0.4, 1.36, 9.38], [2.63, 6.41, 4.33], [9.91, 9.14, 10.09], [7.31, 9.14, 0.8], [8.31, 9.63, 4.88], [8.39, 0.16, 11.04], [3.89, 12.24, 8.78], [11.47, 7.91, 3.57], [7.42, 7.35, 4.57], [8.94, 5.24, 9.47], [4.84, 6.74, 7.71], [6.21, 11.35, 7.9], [6.48, 5.5, 0.0], [5.48, 1.65, 0.45], [11.1, 7.68, 0.39], [7.11, 3.19, 8.79]], "Ti": [[1.59, 11.24, 9.37], [8.98, 10.25, 7.54], [10.36, 4.97, 6.99], [8.11, 1.16, 1.03], [10.69, 10.34, 5.18], [6.55, 6.97, 2.06], [5.57, 1.49, 7.2], [8.44, 7.63, 8.67], [0.88, 6.17, 12.04], [8.55, 7.17, 11.64], [8.1, 0.71, 8.55], [3.85, 1.03, 3.82], [6.07, 0.42, 2.69], [6.43, 5.85, 9.58], [8.54, 5.14, 4.03], [12.23, 2.89, 6.46], [3.38, 2.83, 1.55], [2.76, 8.19, 11.67], [3.51, 5.88, 9.94], [0.15, 9.32, 11.28]], "Zr": [[3.1, 10.33, 3.37], [11.71, 9.24, 8.03], [5.03, 3.69, 11.01], [5.25, 5.67, 4.79], [10.98, 0.87, 4.34], [8.36, 2.74, 6.2], [4.77, 4.09, 7.69], [6.1, 9.68, 3.4], [1.41, 0.6, 2.34], [1.72, 7.77, 9.01], [3.85, 10.93, 11.24], [2.87, 3.61, 4.58], [11.9, 10.29, 2.3], [0.06, 5.6, 4.6], [7.48, 5.56, 6.91], [8.78, 11.39, 2.8], [0.84, 4.16, 9.53], [6.59, 8.77, 6.81], [1.49, 7.74, 2.11], [4.4, 9.38, 8.81], [9.89, 7.61, 5.93], [9.72, 10.5, 0.11], [10.69, 11.7, 9.53], [7.99, 3.33, 11.39], [3.87, 5.9, 1.07], [9.14, 8.05, 2.51], [10.59, 4.86, 11.77], [10.58, 1.68, 11.4], [3.88, 8.42, 5.82], [2.35, 5.56, 6.88], [2.53, 2.0, 7.58], [5.5, 7.85, 11.36], [0.59, 12.07, 11.89], [5.92, 0.88, 10.2], [7.38, 12.17, 5.5], [0.94, 8.65, 5.35], [9.95, 3.08, 2.05], [0.2, 12.02, 6.98], [6.39, 3.63, 2.18], [2.85, 1.55, 10.94], [0.43, 3.05, 0.57], [7.33, 10.1, 10.17], [11.25, 6.76, 9.7], [10.23, 2.83, 8.8], [3.72, 11.55, 6.15]]}}, "density": {"method": "The volume that VASP's r²SCAN gave after the learned potential's quench.", "known_error": "Against 31 measured amorphous metals it was 3% high on average, and its root-mean-square error in a change was 9%.", "g_per_cm3": 5.74}, "resistivity": {"method": "Calculated by the Kubo–Greenwood formula, in r²SCAN without spin, by our plane-wave PAW DFT code, at 500 eV on a shifted 3×3×3 mesh. The formula's delta function is broadened to a half-width of 0.1 eV at 1/e of its height. The conductivity is averaged over the axes. The structure is VASP's relaxed one, with no thermal motion, so the temperature enters only by the Fermi function. Spin–orbit coupling, localisation beyond the cell, and a real sample's impurities, voids and surfaces are left out.", "known_error": "It narrowly missed our bar on 93 measured amorphous metals with under 40% of Mn, Fe and Co. It was about 10% low on average, and the root-mean-square error of the logarithm was 26% (32% among films), against 53% for one constant. By a split made afterwards, the 71 that are based on transition metals give 21% against 28%, with 83% of clearly different pairs in the right order, where our bar is 85%. All ten that measure over 300 µΩ cm came out at 0.4 to 0.7 of that. Only one of the 93 held nitrogen, and none was a boride or phosphide of an early transition metal.", "cautions": ["Some of these results are doubtful; see the notes after them."], "at_300_k_microohm_cm": 212.0, "at_other_broadenings_microohm_cm": {"0.05 eV": 226.0, "0.2 eV": 192.0, "0.4 eV": 180.0}, "notes_on_the_results": {"cautions": ["In this cell, the program found no broadening at which the conductivity is level at 300 K.", "The ten checked alloys that were calculated at over 200 µΩ cm came out at 0.5 to 1.4 of their measured values, and mostly too low."]}}, "density_of_states": {"method": "Our sums over the same levels, in r²SCAN without spin, by our plane-wave PAW DFT code, each broadened by exp(−x²/s²) with s = 0.15 eV, and counting both spins.", "known_error": "It wasn't checked against measurements. A measured Sommerfeld coefficient is larger than the bare one, by the electrons' coupling to vibrations and spins.", "at_the_fermi_level_per_ev_and_atom": 0.78}, "run_times": ["r²SCAN ground state and Kubo–Greenwood sums in our DFT code (100 atoms): 208 s on 16 vCPUs (AMD EPYC)."]}